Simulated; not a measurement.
{"material": "amorphous Hf₆₂Sc₃₈ oxide", "nominal_atomic_percent": {"Hf": 22.06, "O": 64.41, "Sc": 13.52}, "how_its_cells_were_made": "The learned potential PET-MAD-S 1.6 cooled 6 melts of about 103 atoms (starting temperature 4300 to 4500 K) at 96 to 290 K/ps, with its pressure corrected to DFT's, to 45% of their starting temperature, and then to 300 K in a few ps. VASP, in r²SCAN+rVV10 without spin, then relaxed each glass's atoms and volume at 0 K. Springs kept the hot anions from pairing. So fast a quench leaves more disorder than a real glass has, and the composition may really crystallise or unmix.", "cells": 6, "density": {"method": "The volume that VASP's r²SCAN+rVV10 gave after the learned potential's quench.", "known_error": "It was 4% from the measured density (root mean square) in 45 oxide glasses and dense films.", "g_per_cm3": 7.63}, "thermal_conductivity": {"method": "Calculated by the harmonic theory of Allen and Feldman, in r²SCAN+rVV10 without spin, by our plane-wave PAW DFT code. That relaxed each cell's atoms again at its volume, to 0.003 eV/Å, and found its force constants by perturbation theory, at 500 eV and Γ. They were interpolated to 4×4×4 wavevectors, with the long-ranged forces of the Born charges. A mode's diffusivity sums its couplings to the others by the heat flux, and we gave that sum's delta function a Gaussian's standard deviation of 1.1 to 1.2 meV, which is four spacings of the lower half of the modes. The modes have Bose–Einstein statistics, and the structure is frozen at every temperature. Anharmonicity, the long free paths of sound waves, any electrons' heat and a film's interfaces are left out.", "known_error": "It usually reads low, and it failed its check on films. For about 55 bulk oxide glasses at room temperature, it gave a median 0.8 of the measured value, and 0.65 to 1.1 for eight in ten. About a quarter of those were measured as diffusivities, which we multiplied by our own heat capacities. For 19 oxide and nitride films the median was 0.8 too, but that range was 0.5 to 1.6, and it predicted the changes between one laboratory's films no better than assuming none. In–Zn and In–Ga–Zn oxides read 0.45 to 0.75, and no oxide of Hf or Zr could be checked. Other temperatures are nearly unchecked, and the cold values can be much lower still, as Si₃N₄'s was at 100 K.", "numerical_tests": "In tests on three to fourteen oxide cells each, other k-points, a higher cutoff or HSE06 moved the value at 300 K by under 2%. Twice the atoms moved Al₂O₃'s by 2%, and SiO₂'s by −1 ± 8%. VASP's force constants, with our own sum, agreed within 3% in two cells.", "cautions": ["Some of these results are doubtful; see the notes after them."], "at_300_k_w_per_m_k": 0.898, "its_standard_error_over_the_cells": 0.02, "by_cell_at_300_k_w_per_m_k": {"1": 0.92, "2": 0.962, "3": 0.92, "4": 0.863, "5": 0.841, "6": 0.879}, "thermal_diffusivity_at_300_k_mm2_per_s": 0.346, "by_temperature_w_per_m_k": {"100 K": 0.415, "150 K": 0.595, "200 K": 0.732, "250 K": 0.829, "300 K": 0.898, "400 K": 0.982, "500 K": 1.03, "600 K": 1.06}, "notes_on_the_results": {"cautions": ["In cell 4, the Bragg reflections are near or over our limit for a glass, so there may be some crystalline order."]}}, "minimum_thermal_conductivity": {"method": "Cahill and Pohl's formula, for comparison, with the speeds of sound from Voigt's averages of VASP's r²SCAN+rVV10 elastic constants. For those a learned potential proposed how the ions follow a strain.", "known_error": "For about 75 oxides and nitrides, the value at 300 K was a median 1.0 times the measured one, and 0.7 to 1.6 for eight in ten. Such cells' Young's moduli average about a fifth under the measured ones, so the speeds are probably a tenth low.", "longitudinal_and_transverse_speeds_km_per_s": [5.21, 2.72], "at_300_k_w_per_m_k": 0.99, "at_high_temperature_w_per_m_k": 1.1}, "thermodynamics": {"method": "Our harmonic sums over the same r²SCAN+rVV10 modes of our DFT code, at constant volume.", "known_error": "They weren't checked against measurements. They leave out anharmonicity, expansion, the glass transition and the configurational entropy.", "heat_capacity_j_per_g_k": {"100 K": 0.134, "150 K": 0.208, "200 K": 0.266, "250 K": 0.309, "300 K": 0.34, "400 K": 0.379, "500 K": 0.401, "600 K": 0.414}, "vibrational_entropy_at_300_k_j_per_k_and_mole_of_atoms": 19.4, "zero_point_energy_mev_per_atom": 67.9}, "vibrations": {"method": "Our sums over the same harmonic r²SCAN+rVV10 modes and Allen–Feldman diffusivities of our DFT code, with the cells pooled. A participation ratio is 1 where all atoms share a mode's energy equally.", "known_error": "They weren't checked against measurements. In four cells of various glasses, VASP's wavenumbers agreed within about 5 cm⁻¹ (root mean square). So small a cell describes the lowest band poorly, and overstates a localised mode's participation ratio.", "columns": ["per cent of the modes", "their mean diffusivity in mm²/s", "per cent of the conductivity at 300 K", "their mean participation ratio at Γ", "per cent of the infrared intensity at Γ, by the Born charges of every cell"], "by_wavenumber_per_cm": {"0 to 50": [1.5, 0.905, 5.1, 0.17, 0.2], "50 to 100": [6.9, 0.498, 13.0, 0.22, 0.8], "100 to 150": [9.4, 0.381, 13.3, 0.24, 1.5], "150 to 200": [8.2, 0.348, 10.3, 0.32, 3.3], "200 to 250": [7.8, 0.308, 8.3, 0.36, 6.5], "250 to 300": [7.9, 0.318, 8.3, 0.39, 11.8], "300 to 350": [8.0, 0.328, 8.3, 0.39, 13.9], "350 to 400": [8.2, 0.329, 7.9, 0.4, 15.8], "400 to 450": [7.8, 0.328, 7.0, 0.37, 15.9], "450 to 500": [7.3, 0.306, 5.6, 0.36, 9.6], "500 to 550": [6.9, 0.295, 4.7, 0.33, 7.8], "550 to 600": [5.9, 0.249, 3.1, 0.3, 5.3], "600 to 650": [4.1, 0.247, 1.9, 0.29, 2.8], "650 to 700": [3.5, 0.262, 1.6, 0.27, 1.7], "700 to 750": [3.3, 0.247, 1.2, 0.22, 1.7], "750 to 800": [2.3, 0.161, 0.5, 0.13, 1.1], "800 to 850": [0.9, 0.066, 0.1, 0.05, 0.5], "850 to 900": [0.1, 0.045, 0.0, 0.02, 0.1]}}, "dielectric_response": {"method": "Perturbation theory in r²SCAN+rVV10 by our DFT code, on a shifted 2×2×2 mesh, with the ions' part from the harmonic modes at Γ. One soft mode can dominate that part in a cell, so these are medians over every cell.", "known_error": "These weren't themselves checked against measurements. In 356 oxide cells both constants were a median 2% above those of a method in VASP, whose static constant erred by about 25% against measured oxides. That one was 1.6 to 1.8 times too high for five of nine films with much La or Zr, and only 0.4 to 0.6 of the four highest measured constants, those of Nb₂O₅, SrTa₂O₆, LaLuO₃ and a bismuth borate.", "electronic_dielectric_constant": 4.41, "static_dielectric_constant": 21.4, "mean_born_charges_e": {"Hf": 4.94, "O": -2.5, "Sc": 3.81}}, "notes_on_the_results": {"remarks": ["1 of the 6 melts showed Bragg peaks at first, and ended amorphous only when cooled again, faster."]}, "run_times": ["r²SCAN+rVV10 relaxation, perturbation theory with a field and Allen–Feldman sums in our DFT code, 6 runs (101 to 104 atoms): 751 to 906 s each on 16 vCPUs (AMD EPYC)."]}